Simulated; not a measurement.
{"formula": "Ag2ZnGeS4", "space_group": "I-4", "property": "point defect", "of": {"defect": "S vacancy"}, "method": {"name": "DD-RSH-CAM supercell at one k-point, with the atoms held where r²SCAN left them after a search in PBEsol, and corrected for its size", "program": "VASP 6.6.1, with our DFT code for the band gap and the permittivities, and pydefect 0.10.1 for the correction", "known_error": "Seven anion vacancies' levels were 0.2 eV from measured ones on average."}, "notes": ["Charges from +2 to 0 were calculated, in a supercell of 48 atoms whose images lie 10.5 Å apart. There, at one mean-value k-point, away from Γ, VASP relaxed seven defect structures with PBEsol, and then, with r²SCAN, the best at each charge that the defect held. A relaxation stops, often at its first step in the second functional, once it is predicted to gain under 4 meV more in the first or 8 meV in the second, and that gain is counted. One that runs out of steps may have up to 50 meV left. The size correction (after Kumagai and Oba) uses a static permittivity of 9.1 to 9.2 by axis.", "The remaining notes are on the crystal's structure and ground state.", "r²SCAN puts Cu's and Ag's filled d levels too high, so such a compound's gap is typically 0.6 to 1.1 eV too narrow, and can close."], "caution": "Some of these results are doubtful; see the notes after them.", "structure": {"cell": {"a": 5.743, "c": 10.414}, "sites": [["Ag", "2a", 0, 0, 0], ["Ag", "2c", 0, 0.5, 0.25], ["Zn", "2b", 0, 0, 0.5], ["Ge", "2d", 0, 0.5, 0.75], ["S", "8g", 0.2101, 0.2598, 0.6275]], "relaxed_in": "r²SCAN", "starting_structure": "a calculated one from the Materials Project"}, "values": {"host_band_gap_eV": 2.68, "stable_charges": null, "transition_levels": [{"charges": "+2/0", "above_valence_band_eV": 1.03, "below_conduction_band_eV": 1.65}]}, "ground_state": {"method": "r²SCAN", "program": "our DFT code", "energy_above_hull_meV_per_atom": 0, "magnetic_order": "none"}, "notes_on_the_results": {"notes": ["VASP then ran DD-RSH-CAM on three of the defect's structures and on the perfect cell, with the atoms held. Those are the states that were stable in r²SCAN or might become so, and the hybrid hasn't tested any other charge. The valence-band top is the perfect cell's highest level, moved by r²SCAN's step from its k-point to the true top, and the gap of 2.7 eV is DD-RSH-CAM's by our DFT code. DD-RSH-CAM's share of exact exchange falls from 100% at short range to 15% at long range, which is the inverse of the crystal's electronic permittivity, and is half way between at 0.4 Å.", "The study in r²SCAN has these doubts. A separate search, for the crystal's doping limits, found this defect lower, with a formation energy at the valence-band top of 3.38 eV at a charge of −1 and 5.54 eV at −2. So which charges are stable isn't settled, nor is any level or energy that this undercuts. The hybrid ran only on its structures, so a level beside a charge of −1 and −2 isn't settled here either.", "As the Fermi level rises through the gap, the defect's charge seems to go from +2 to 0. (+2/0) lies 1.03 eV above the valence-band top and 1.65 eV below the conduction-band bottom. It takes more than one electron at once, but there the charge +1 lies 0.03 eV higher, so near that a negative U isn't shown. No negative state was found to be stable in the gap.", "Counting from the valence-band top, the study from r²SCAN's energies, in HSE06's gap of 2.2 eV, has (+2/+1) at 0.58 eV; (+1/0) at 0.65 eV. That puts (+2/+1) 1.58 eV and (+1/0) 1.51 eV below HSE06's conduction-band bottom.", "At a charge of +2, its nearest Ge (at first 2.23 Å away) moves about 0.85 Å outwards, its nearest Zn (at first 2.33 Å away) moves about 0.7 Å outwards, and its 2 nearest Ag (at first 2.54 to 2.57 Å away) move about 0.65 Å outwards. At a charge of 0, its nearest Ge (at first 2.23 Å away) moves about 0.5 Å inwards, its nearest Zn (at first 2.33 Å away) moves about 0.65 Å outwards, and its 2 nearest Ag (at first 2.54 to 2.57 Å away) move about 0.55 Å outwards.", "At a charge of +1, DD-RSH-CAM leaves a force of 0.8 eV/Å, net of any in the perfect cell, on an atom of a localised state that misses being stable by 0.03 eV, so that state might gain up to some tenths of an eV by relaxing.", "No run was made at a negative charge, since the search stops where PBEsol shows no level of the defect's own for more electrons, so such a state isn't ruled out."]}, "run_times": {"this_property": ["Our DFT code, r²SCAN DFPT permittivity and Born charges with their ground state (8 atoms, 128 k-points, further k-points of its own for the field's response): 32 s on 16 vCPUs (AMD EPYC).", "Our DFT code, RPA@r²SCAN dielectric matrix at one q-point with its ground state (8 atoms, 4 k-points, 717 empty bands, 150 eV screening cutoff): 10 s on 16 vCPUs (AMD EPYC).", "Our DFT code, DD-RSH-CAM single point (8 atoms, 5×5×5 k-mesh): 62 s on 16 vCPUs (AMD EPYC).", "Our DFT code, DD-RSH-CAM's screened stand-in single point with band energies (8 atoms, 5×5×5 k-mesh, bands at 2 k-points): 2.0 min on 16 vCPUs (AMD EPYC).", "Our DFT code, r²SCAN single point (8 atoms, 4×4×4 k-mesh): 9 s on 4 vCPUs (Intel Xeon Platinum 8375C).", "Our DFT code, HSE06 single point with band energies (8 atoms, 5×5×5 k-mesh, bands at 2 k-points): 73 s on 16 vCPUs (AMD EPYC).", "Our DFT code, r²SCAN single point with band energies (8 atoms, 5×5×5 k-mesh, bands at 4 k-points): 8 s on 4 vCPUs (AMD EPYC).", "Our DFT code, r²SCAN DFPT Γ-point phonons, permittivity and Born charges with their ground state (8 atoms, 128 k-points, further k-points of its own for the field's response): 2.9 min on 4 vCPUs (Intel Xeon Platinum 8375C).", "pydefect, finite-size charge corrections, 8 runs: 2 to 4 s each on 4 vCPUs (AMD EPYC), summing to 18 s.", "Its runs, timed or not, include those on the perfect crystal, and the semilocal search for the defect's structures."]}}